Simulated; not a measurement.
{"formula": "CaRuO3", "space_group": "Pnma", "property": "dilute substitutional solute", "of": {"solute": "Al"}, "method": {"name": "r²SCAN supercell, relaxed in a fixed cell and corrected for its strain", "program": "dft", "known_error": "In pure non-magnetic metals, plain r²SCAN missed 22 measured heats of solution by 0.13 eV on average and up to 0.5, 32 changes of volume by 0.6 Å³ and up to 3.8, with transition metals' the worst, and 18 bindings with a vacancy by 0.07 eV and up to 0.2, and all three heats at saturation were 0.3 to 0.7 eV too high; no compound was checked; no magnet was checked in this functional."}, "notes": ["One atom of Al took the place of one of Ru or Ca or O in a ferromagnetic supercell of 80 atoms that repeats every 10.7 Å, and the atoms were relaxed in the fixed cell. Each of four unlike sites was calculated.", "An element's sites are numbered in the order in which the structure lists them.", "The remaining notes are on the crystal's structure and ground state.", "Without a U, r²SCAN can turn an insulating oxide or halide with moments into a metal.", "r²SCAN can give a metal moments that are too large, or that the real one lacks, and can choose the wrong order."], "caution": "The crystal's structure or ground state is in some doubt; see the notes after the results.", "structure": {"cell": {"a": 5.548, "b": 7.655, "c": 5.337}, "sites": [["Ca", "4c", 0.0599, 0.25, 0.4836], ["Ru", "4a", 0, 0, 0], ["O", "4c", 0.4734, 0.25, 0.5963], ["O", "8d", 0.2023, 0.5481, 0.6975]], "relaxed_in": "r²SCAN", "starting_structure": "a measured one from the Crystallography Open Database"}, "values": {"replaces": "Ru", "heat_of_solution_from_its_element_eV": -6.76, "chemical_potential_of_the_replaced_atom_for_that_heat_from_its_element_eV": -1.4, "heat_of_solution_at_saturation_eV": -0.14, "change_of_volume_Å3_per_solute_atom": -5.3}, "ground_state": {"method": "r²SCAN", "program": "dft", "energy_above_hull_meV_per_atom": 0, "magnetic_order": "ferromagnetic"}, "notes_on_the_results": {"notes": ["Its heat of solution on Ru is −6.76 eV, counted from fcc Al (space group Fm-3m), so dissolving it gives off heat. That is for the growth of the host that favours the solute most, with a chemical potential, counted from the element at 0 K, of −1.40 eV for Ru, in equilibrium with O₂ gas at 1000 K and 1 bar and solid Ca₄Ru₂O₉ (structure by analogy). The heat would be −4.09 eV on Ca, 1.51 eV on O1 and 2.74 eV on O2, in the growth that favours each. So those differences needn't be site preferences. The Al prefers the site of Ru to that of Ca by 2.69 eV where the host is grown poorest in Ru, the site of Ru to that of Ca by 2.64 eV where it is poorest in Ca, and the site of Ru to that of Ca by 2.49 eV where it is poorest in O. At saturation the heat on Ru is −0.14 eV, with chemical potentials, counted from the elements at 0 K, of −6.54 eV for Al and −1.32 eV for Ru, in equilibrium with solid Al₂O₃ from the Materials Project and solid Ca₄Ru₂O₉ (structure by analogy). That heat depends on how stable solid Ca₄Ru₂O₉ really is, for which only a predicted structure was used. With little or no cost even then, it may dissolve far beyond the dilute limit, or form a compound that isn't listed.", "With the Al on Ru, relaxing moves the nearest atoms: 6 O by 0.06 Å inwards on average. The Al stays on the site, and as nearest neighbours has 6 O at 1.92 to 1.94 Å. By the cell's stress and the host's bulk modulus, each atom of Al would shrink the crystal by 5.3 Å³, or 47% of a mean atom's volume. For the fixed cell's strain, 0.01 eV has been taken off its energy there. The Al has next to no moment. It changes the crystal's net moment by −1.00 μB.", "On Ca the Al would change the volume by −7.1 Å³, and has 8 O at 1.82 to 3.02 Å. On O1 it would change the volume by +8.9 Å³, ends 1.41 Å off the site, and has 3 O at 1.83 Å. On O2 it would change the volume by +11.6 Å³, ends 1.17 Å off the site, and has 3 O at 1.86 Å.", "No site between the atoms was calculated. Each cell was relaxed again after the Al had been pushed 0.3 Å off its place, so that no symmetry could hold it. That gained no more than 0.02 eV. A lower form may still have been missed. Zero-point motion and the entropy of vibrations are left out.", "The remaining notes are on the crystal's structure and ground state.", "The ground state leaves out spin–orbit coupling, which is strong on Ru, and can change or remove the moments, and with them the order and any gap."]}, "run_times": {"this_property": ["Choice of a supercell: 2 s on 16 vCPUs (Intel Xeon).", "r²SCAN single point, 7 runs (spin-polarised): from 32 s (20 atoms, 768 k-points) to 8.9 min (80 atoms, 192 k-points) on 16 vCPUs (AMD EPYC), summing to 33 min.", "r²SCAN relaxation in a fixed cell, 12 runs (80 atoms, 16 k-points, spin-polarised): from 73 s (5 steps) to 5.2 min (17 steps) on 16 vCPUs (AMD EPYC), summing to 25 min.", "Together these used 15 vCPU-hours.", "Its runs, timed or not, include those on the perfect crystal, but not any shared ones behind its elements' energies and its competing phases."]}}